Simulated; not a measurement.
{"formula": "LaYNiPd", "space_group": "Amm2", "property": "electric field gradients and quadrupole couplings", "method": {"name": "r²SCAN", "program": "our DFT code", "known_error": "In our tests on 74 crystals, 83 quadrupole couplings of various elements lay typically 10% from the measured ones, and within 25% four times in five, though small ones can be far off."}, "notes": ["The gradients are for atoms at rest. Vzz is the tensor's principal value of largest size. A coupling is the size of eQVzz/h, for the isotope's tabulated quadrupole moment Q (Stone, IAEA, INDC(NDS)-0833, 2021).", "The gradient at Pd is what is left of large parts that cancel. In our repeats of gradients over 0.3 × 10²¹ V/m² that passed our other checks, our DFT code's and VASP's sizes differed by over a quarter at 3 of 36 sites of Pd and 12 of 55 of Pt.", "The gradient at Ni is less sure than the known error says. In our repeats of gradients over 0.3 × 10²¹ V/m² that passed our other checks, our DFT code's and VASP's sizes differed by over a quarter at 17 of 48 sites of Ni and 12 of 44 of Ir, against 4% of all others."], "caution": "Some of these results are doubtful; see the notes after them.", "values": {"sites": {"La": {"Vzz_1e21_V_per_m2": -5.71, "asymmetry": 0.36, "Vzz_axis": "along a", "isotope": "139La", "quadrupole_coupling_size_MHz": 28.4, "highest_NQR_line_MHz": 6.01}, "Y": {"Vzz_1e21_V_per_m2": -1.62, "asymmetry": 0.8}, "Ni": {"Vzz_1e21_V_per_m2": 4.52, "asymmetry": 0.94, "isotope": "61Ni", "quadrupole_coupling_size_MHz": 17.7, "highest_NQR_line_MHz": 10.1}, "Pd": {"Vzz_1e21_V_per_m2": 8.3, "asymmetry": 0.51, "isotope": "105Pd", "quadrupole_coupling_size_MHz": 132, "highest_NQR_line_MHz": 38.0}}}, "structure": {"cell": {"a": 4.566, "b": 3.838, "c": 10.358}, "sites": [["La", "2a", 0, 0, 0], ["Y", "2b", 0.5, 0, 0.277], ["Ni", "2a", 0, 0, 0.7257], ["Pd", "2b", 0.5, 0, 0.5662]], "relaxed_in": "r²SCAN", "starting_structure": "a calculated one from the Alexandria database"}, "ground_state": {"method": "r²SCAN", "program": "our DFT code", "energy_above_hull_meV_per_atom": 41, "magnetic_order": "none"}, "notes_on_the_results": {"notes": ["At Y, Ni and Pd, a coarser mesh of k-points may change the gradient by up to a quarter, or by 0.04 × 10²¹ V/m² where it is small.", "Where the asymmetry is near 1, Vzz's sign and axis say little."]}, "run_times": {"this_property": ["Our DFT code, r²SCAN single point with electric field gradients, 2 runs (4 atoms): 27 s (4,374 k-points) and 45 s (11,232 k-points) on 16 vCPUs (AMD EPYC)."]}}